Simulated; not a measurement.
{"material": "amorphous Hf₀.₆Y₀.₄O₁.₈ on GaN", "family": "amorphous insulators on GaN and silicon carbide", "design": {"channel": "GaN", "host": "Hf", "guest": "Y", "share": 0.4, "nitrogen": 0}, "what": "one periodic stack of amorphous Hf₀.₆Y₀.₄O₁.₈ and GaN(0001), with two interfaces", "formula": "Ga120Hf21Y14H18N120O72", "method": "Quenched from the melt with the learned potential PET-MAD, and partly relaxed in r²SCAN with the channel's inner planes held. The barriers use this stack's line-up, HSE06 edges for the channel, and dielectric-dependent PBE0 edges for the vibrating glass. The channel is two mirrored halves, whose backs are capped with hydrogen and face each other across a gap.", "check_against_measurements": {"summary": "Barriers for holes were compared with 18 photoemission values from three groups, mostly of simple oxides on GaN. A change of insulator within one group's values was 0.63 eV off, against 1.03 eV for predicting no change, but among the metal oxides alone it was hardly better than predicting no change. Barriers for electrons failed the same check (1.6 eV off, no better than no change), and oxynitrides, the interface's own dipole and the other properties are unchecked.", "properties": {"barrier for holes": {"bar": "missed, with an error in a change of 0.63 eV, where 0.5 was allowed and predicting no change gives 1.03", "least_change_taken_as_resolved": "0.65 eV"}}, "failed": {"barrier for electrons": "an error in a change of 1.63 eV, against a bar of 0.50 and 1.60 for predicting no change"}}, "known_limit": "Against 12 measured cases on GaN and SiC, ten of this method's conduction edges were within about 0.8 eV, as often high as low. MgO's was about 3 eV too low, and that of an oxide of Al and Ti 1.5 eV too high. So a change in the barrier for electrons between insulators was no better than predicting none.", "caveats": ["By our own rule, a cell is partly crystallised if its cations' strongest Bragg peak is over half a perfect crystal's. Glassy ones have 0.15 to 0.4 of it, and some lie between.", "The hybrid's gaps of these glasses can miss those of real films by about 2 eV either way. Silica's is 9.9 eV against a measured 8.9 (Afanas'ev and Stesmans, 2000), and MgO's barriers on GaN are 2.3 eV for holes and 0.1 for electrons, against a measured 1.2 and 2.8 (Supardan and colleagues, 2019)."], "against_photoemission": "This very pair wasn't compared. In the check's HfO₂ on GaN, the barrier for holes is 0.31 eV above the median of 2 series of measurements (whose values span 1.3 eV). This design may miss by another amount.", "quench_ps": 13.8, "partly_crystallised": false, "strongest_bragg_peak_of_the_cations": 0.37, "barriers_ev": {"electrons": 1.319, "holes": 1.752}, "r2scan_gap_at_one_k_point_ev": 2.319, "largest_force_left_ev_angstrom": 0.096, "structure_from_learned_potential": {"lattice_angstrom": [[9.567, 5.524, 0.0], [-9.567, 5.524, 0.0], [0.0, 0.0, 44.423]], "sites_fractional": [["Ga", 0.0018, 0.5009, 0.6301], ["Ga", 0.1693, 0.8328, 0.6302], ["Ga", 0.9911, 0.9899, 0.6333], ["Ga", 0.1649, 0.3278, 0.6323], ["Ga", 0.3279, 0.6587, 0.6302], ["Ga", 0.3307, 0.1608, 0.6319], ["Ga", 0.4934, 0.4923, 0.6346], ["Ga", 0.6615, 0.8281, 0.6319], ["Ga", 0.5004, 0.9957, 0.6287], ["Ga", 0.6582, 0.3246, 0.631], ["Ga", 0.8295, 0.6636, 0.6328], ["Ga", 0.8324, 0.1642, 0.6303], ["N", 0.1652, 0.6647, 0.6158], ["N", 0.3334, 0.9986, 0.6162], ["N", 0.1606, 0.158, 0.6187], ["N", 0.33, 0.4924, 0.6172], ["N", 0.4954, 0.8257, 0.6163], ["N", 0.4953, 0.3291, 0.6172], ["N", 0.6618, 0.6592, 0.6187], ["N", 0.8288, 0.9948, 0.6172], ["N", 0.6672, 0.1642, 0.6159], ["N", 0.829, 0.4955, 0.6186], ["N", 0.9969, 0.8285, 0.6177], ["N", 0.0017, 0.3333, 0.6171], ["Ga", 0.1668, 0.6666, 0.5724], ["Ga", 0.3333, 0.0003, 0.5727], ["Ga", 0.1657, 0.1653, 0.5739], ["Ga", 0.3333, 0.4986, 0.5734], ["Ga", 0.4997, 0.8321, 0.5728], ["Ga", 0.4993, 0.3333, 0.5735], ["Ga", 0.6657, 0.6651, 0.5741], ["Ga", 0.8328, 0.999, 0.5733], ["Ga", 0.6671, 0.1668, 0.5725], ["Ga", 0.8326, 0.4998, 0.5737], ["Ga", 0.9993, 0.8329, 0.5735], ["Ga", 0.0009, 0.3336, 0.5731], ["N", 0.0, 0.5, 0.5587], ["N", 0.1667, 0.8333, 0.5587], ["N", 0.0, 0.0, 0.5587], ["N", 0.1667, 0.3333, 0.5587], ["N", 0.3333, 0.6667, 0.5587], ["N", 0.3333, 0.1667, 0.5587], ["N", 0.5, 0.5, 0.5587], ["N", 0.6667, 0.8333, 0.5587], ["N", 0.5, 0.0, 0.5587], ["N", 0.6667, 0.3333, 0.5587], ["N", 0.8333, 0.6667, 0.5587], ["N", 0.8333, 0.1667, 0.5587], ["Ga", 0.0, 0.5, 0.5147], ["Ga", 0.1667, 0.8333, 0.5147], ["Ga", 0.0, 0.0, 0.5147], ["Ga", 0.1667, 0.3333, 0.5147], ["Ga", 0.3333, 0.6667, 0.5147], ["Ga", 0.3333, 0.1667, 0.5147], ["Ga", 0.5, 0.5, 0.5147], ["Ga", 0.6667, 0.8333, 0.5147], ["Ga", 0.5, 0.0, 0.5147], ["Ga", 0.6667, 0.3333, 0.5147], ["Ga", 0.8333, 0.6667, 0.5147], ["Ga", 0.8333, 0.1667, 0.5147], ["N", 0.1667, 0.6667, 0.5003], ["N", 0.3333, 1.0, 0.5003], ["N", 0.1667, 0.1667, 0.5003], ["N", 0.3333, 0.5, 0.5003], ["N", 0.5, 0.8333, 0.5003], ["N", 0.5, 0.3333, 0.5003], ["N", 0.6667, 0.6667, 0.5003], ["N", 0.8333, 1.0, 0.5003], ["N", 0.6667, 0.1667, 0.5003], ["N", 0.8333, 0.5, 0.5003], ["N", 0.0, 0.8333, 0.5003], ["N", 1.0, 0.3333, 0.5003], ["Ga", 0.1667, 0.6667, 0.4562], ["Ga", 0.3333, 1.0, 0.4562], ["Ga", 0.1667, 0.1667, 0.4562], ["Ga", 0.3333, 0.5, 0.4562], ["Ga", 0.5, 0.8333, 0.4562], ["Ga", 0.5, 0.3333, 0.4562], ["Ga", 0.6667, 0.6667, 0.4562], ["Ga", 0.8333, 1.0, 0.4562], ["Ga", 0.6667, 0.1667, 0.4562], ["Ga", 0.8333, 0.5, 0.4562], ["Ga", 0.0, 0.8333, 0.4562], ["Ga", 1.0, 0.3333, 0.4562], ["N", 0.0, 0.5, 0.4418], ["N", 0.1667, 0.8333, 0.4418], ["N", 0.0, 0.0, 0.4418], ["N", 0.1667, 0.3333, 0.4418], ["N", 0.3333, 0.6667, 0.4418], ["N", 0.3333, 0.1667, 0.4418], ["N", 0.5, 0.5, 0.4418], ["N", 0.6667, 0.8333, 0.4418], ["N", 0.5, 0.0, 0.4418], ["N", 0.6667, 0.3333, 0.4418], ["N", 0.8333, 0.6667, 0.4418], ["N", 0.8333, 0.1667, 0.4418], ["Ga", 0.0, 0.5, 0.3977], ["Ga", 0.1667, 0.8333, 0.3977], ["Ga", 0.0, 0.0, 0.3977], ["Ga", 0.1667, 0.3333, 0.3977], ["Ga", 0.3333, 0.6667, 0.3977], ["Ga", 0.3333, 0.1667, 0.3977], ["Ga", 0.5, 0.5, 0.3977], ["Ga", 0.6667, 0.8333, 0.3977], ["Ga", 0.5, 0.0, 0.3977], ["Ga", 0.6667, 0.3333, 0.3977], ["Ga", 0.8333, 0.6667, 0.3977], ["Ga", 0.8333, 0.1667, 0.3977], ["N", 0.1667, 0.6667, 0.3833], ["N", 0.3333, 1.0, 0.3833], ["N", 0.1667, 0.1667, 0.3833], ["N", 0.3333, 0.5, 0.3833], ["N", 0.5, 0.8333, 0.3833], ["N", 0.5, 0.3333, 0.3833], ["N", 0.6667, 0.6667, 0.3833], ["N", 0.8333, 1.0, 0.3833], ["N", 0.6667, 0.1667, 0.3833], ["N", 0.8333, 0.5, 0.3833], ["N", 0.0, 0.8333, 0.3833], ["N", 1.0, 0.3333, 0.3833], ["H", 0.3333, 1.0, 0.3604], ["H", 0.1667, 0.1667, 0.3604], ["H", 0.3333, 0.5, 0.3604], ["H", 0.5, 0.8333, 0.3604], ["H", 0.6667, 0.6667, 0.3604], ["H", 0.6667, 0.1667, 0.3604], ["H", 0.8333, 0.5, 0.3604], ["H", 0.0, 0.8333, 0.3604], ["H", 1.0, 0.3333, 0.3604], ["Ga", 0.9973, 0.5048, 1.0], ["Ga", 0.1731, 0.8406, 0.9991], ["Ga", 0.0001, 0.9999, 0.0001], ["Ga", 0.171, 0.3386, 0.0019], ["Ga", 0.3336, 0.668, 1.0], ["Ga", 0.3359, 0.1728, 0.0015], ["Ga", 0.5042, 0.5042, 1.0], ["Ga", 0.6661, 0.8354, 0.0002], ["Ga", 0.5012, 0.0043, 0.0008], ["Ga", 0.6642, 0.3354, 0.9982], ["Ga", 0.8366, 0.6693, 0.9975], ["Ga", 0.8343, 0.1682, 0.0014], ["N", 0.1669, 0.6701, 0.0132], ["N", 0.3353, 0.0038, 0.0152], ["N", 0.1647, 0.1682, 0.0143], ["N", 0.3365, 0.5043, 0.0153], ["N", 0.4993, 0.8355, 0.0147], ["N", 0.5023, 0.3388, 0.0152], ["N", 0.6727, 0.6721, 0.0135], ["N", 0.8341, 0.0011, 0.0147], ["N", 0.6682, 0.17, 0.0141], ["N", 0.8318, 0.503, 0.014], ["N", 0.003, 0.8341, 0.0139], ["N", 0.0017, 0.3385, 0.0144], ["Ga", 0.1668, 0.6673, 0.0578], ["Ga", 0.3334, 0.0001, 0.0587], ["Ga", 0.1661, 0.1664, 0.0585], ["Ga", 0.3344, 0.5009, 0.0587], ["Ga", 0.4999, 0.8335, 0.0584], ["Ga", 0.501, 0.3344, 0.0585], ["Ga", 0.6683, 0.6675, 0.0578], ["Ga", 0.8336, 0.9998, 0.0585], ["Ga", 0.6667, 0.1675, 0.0582], ["Ga", 0.8327, 0.5005, 0.0578], ["Ga", 0.0, 0.8326, 0.0578], ["Ga", 0.0003, 0.3343, 0.0584], ["N", 0.0, 0.5, 0.0729], ["N", 0.1667, 0.8333, 0.0729], ["N", 0.0, 0.0, 0.0729], ["N", 0.1667, 0.3333, 0.0729], ["N", 0.3333, 0.6667, 0.0729], ["N", 0.3333, 0.1667, 0.0729], ["N", 0.5, 0.5, 0.0729], ["N", 0.6667, 0.8333, 0.0729], ["N", 0.5, 0.0, 0.0729], ["N", 0.6667, 0.3333, 0.0729], ["N", 0.8333, 0.6667, 0.0729], ["N", 0.8333, 0.1667, 0.0729], ["Ga", 0.0, 0.5, 0.1169], ["Ga", 0.1667, 0.8333, 0.1169], ["Ga", 0.0, 0.0, 0.1169], ["Ga", 0.1667, 0.3333, 0.1169], ["Ga", 0.3333, 0.6667, 0.1169], ["Ga", 0.3333, 0.1667, 0.1169], ["Ga", 0.5, 0.5, 0.1169], ["Ga", 0.6667, 0.8333, 0.1169], ["Ga", 0.5, 0.0, 0.1169], ["Ga", 0.6667, 0.3333, 0.1169], ["Ga", 0.8333, 0.6667, 0.1169], ["Ga", 0.8333, 0.1667, 0.1169], ["N", 0.1667, 0.6667, 0.1313], ["N", 0.3333, 1.0, 0.1313], ["N", 0.1667, 0.1667, 0.1313], ["N", 0.3333, 0.5, 0.1313], ["N", 0.5, 0.8333, 0.1313], ["N", 0.5, 0.3333, 0.1313], ["N", 0.6667, 0.6667, 0.1313], ["N", 0.8333, 1.0, 0.1313], ["N", 0.6667, 0.1667, 0.1313], ["N", 0.8333, 0.5, 0.1313], ["N", 0.0, 0.8333, 0.1313], ["N", 1.0, 0.3333, 0.1313], ["Ga", 0.1667, 0.6667, 0.1754], ["Ga", 0.3333, 1.0, 0.1754], ["Ga", 0.1667, 0.1667, 0.1754], ["Ga", 0.3333, 0.5, 0.1754], ["Ga", 0.5, 0.8333, 0.1754], ["Ga", 0.5, 0.3333, 0.1754], ["Ga", 0.6667, 0.6667, 0.1754], ["Ga", 0.8333, 1.0, 0.1754], ["Ga", 0.6667, 0.1667, 0.1754], ["Ga", 0.8333, 0.5, 0.1754], ["Ga", 0.0, 0.8333, 0.1754], ["Ga", 1.0, 0.3333, 0.1754], ["N", 0.0, 0.5, 0.1898], ["N", 0.1667, 0.8333, 0.1898], ["N", 0.0, 0.0, 0.1898], ["N", 0.1667, 0.3333, 0.1898], ["N", 0.3333, 0.6667, 0.1898], ["N", 0.3333, 0.1667, 0.1898], ["N", 0.5, 0.5, 0.1898], ["N", 0.6667, 0.8333, 0.1898], ["N", 0.5, 0.0, 0.1898], ["N", 0.6667, 0.3333, 0.1898], ["N", 0.8333, 0.6667, 0.1898], ["N", 0.8333, 0.1667, 0.1898], ["Ga", 0.0, 0.5, 0.2339], ["Ga", 0.1667, 0.8333, 0.2339], ["Ga", 0.0, 0.0, 0.2339], ["Ga", 0.1667, 0.3333, 0.2339], ["Ga", 0.3333, 0.6667, 0.2339], ["Ga", 0.3333, 0.1667, 0.2339], ["Ga", 0.5, 0.5, 0.2339], ["Ga", 0.6667, 0.8333, 0.2339], ["Ga", 0.5, 0.0, 0.2339], ["Ga", 0.6667, 0.3333, 0.2339], ["Ga", 0.8333, 0.6667, 0.2339], ["Ga", 0.8333, 0.1667, 0.2339], ["N", 0.1667, 0.6667, 0.2483], ["N", 0.3333, 1.0, 0.2483], ["N", 0.1667, 0.1667, 0.2483], ["N", 0.3333, 0.5, 0.2483], ["N", 0.5, 0.8333, 0.2483], ["N", 0.5, 0.3333, 0.2483], ["N", 0.6667, 0.6667, 0.2483], ["N", 0.8333, 1.0, 0.2483], ["N", 0.6667, 0.1667, 0.2483], ["N", 0.8333, 0.5, 0.2483], ["N", 0.0, 0.8333, 0.2483], ["N", 1.0, 0.3333, 0.2483], ["H", 0.3333, 1.0, 0.2712], ["H", 0.1667, 0.1667, 0.2712], ["H", 0.3333, 0.5, 0.2712], ["H", 0.5, 0.8333, 0.2712], ["H", 0.6667, 0.6667, 0.2712], ["H", 0.6667, 0.1667, 0.2712], ["H", 0.8333, 0.5, 0.2712], ["H", 0.0, 0.8333, 0.2712], ["H", 1.0, 0.3333, 0.2712], ["O", 0.0839, 0.7878, 0.7353], ["O", 0.3436, 0.672, 0.9579], ["O", 0.4433, 0.247, 0.7269], ["Y", 0.8231, 0.3386, 0.6972], ["O", 0.3337, 0.9731, 0.7849], ["O", 0.4273, 0.6712, 0.9036], ["O", 0.8193, 0.7178, 0.7536], ["O", 0.1899, 0.8688, 0.9568], ["O", 0.3102, 0.6367, 0.6713], ["O", 0.2927, 0.2297, 0.7934], ["Y", 0.8352, 0.9993, 0.9301], ["Hf", 0.7685, 0.128, 0.755], ["O", 0.6614, 0.1924, 0.7278], ["O", 0.5284, 0.6565, 0.8049], ["Y", 0.2713, 0.0595, 0.8227], ["O", 0.0541, 0.5005, 0.8453], ["Hf", 0.4852, 0.3507, 0.8768], ["Hf", 0.9768, 0.1344, 0.6987], ["O", 0.3364, 0.1529, 0.6739], ["O", 0.3309, 0.7192, 0.8458], ["O", 0.8443, 0.6761, 0.6762], ["O", 0.4601, 0.4552, 0.6749], ["Hf", 0.9863, 0.3262, 0.8722], ["O", 0.6492, 0.945, 0.9019], ["Y", 0.4645, 0.8076, 0.6972], ["Y", 0.2155, 0.6874, 0.8887], ["O", 0.4668, 0.5062, 0.8545], ["O", 0.9621, 0.2847, 0.7275], ["O", 0.5044, 0.1951, 0.8994], ["Hf", 0.3544, 0.5009, 0.9336], ["O", 0.8642, 0.1722, 0.96], ["O", 0.9215, 0.5272, 0.7265], ["Hf", 0.8404, 0.0855, 0.8207], ["O", 0.0077, 0.1754, 0.8494], ["O", 0.9132, 0.2296, 0.7876], ["Y", 0.5471, 0.2829, 0.7698], ["O", 0.3783, 0.8961, 0.9051], ["O", 0.0092, 0.7051, 0.8956], ["Hf", 0.9093, 0.763, 0.8606], ["O", 0.2868, 0.6658, 0.7327], ["Hf", 0.008, 0.3447, 0.9392], ["O", 0.7992, 0.2387, 0.8477], ["Y", 0.5929, 0.0792, 0.876], ["O", 0.8785, 0.6589, 0.8205], ["Y", 0.7982, 0.4771, 0.9265], ["O", 0.1918, 0.0206, 0.9099], ["Hf", 0.3298, 0.3066, 0.702], ["O", 0.3757, 0.3679, 0.9082], ["O", 0.6214, 0.1374, 0.7856], ["Y", 0.5443, 0.7322, 0.8586], ["O", 0.1578, 0.3073, 0.6755], ["O", 0.1364, 0.1605, 0.7258], ["Hf", 0.4935, 0.8406, 0.9344], ["O", 0.8661, 0.6753, 0.955], ["O", 0.9508, 0.0142, 0.7974], ["Hf", 0.2055, 0.5991, 0.8132], ["O", 0.9823, 0.4921, 0.9576], ["O", 0.6659, 0.3443, 0.9579], ["O", 0.8606, 0.1895, 0.6712], ["O", 0.5439, 0.3392, 0.8243], ["Hf", 0.0157, 0.6932, 0.6944], ["Hf", 0.3703, 0.0636, 0.9328], ["Hf", 0.5037, 0.9544, 0.8054], ["O", 0.29, 0.2077, 0.8583], ["O", 0.7688, 0.4321, 0.7812], ["O", 0.8622, 0.3253, 0.9054], ["O", 0.8169, 0.0063, 0.7271], ["O", 0.4049, 0.9478, 0.7246], ["O", 0.1826, 0.369, 0.9598], ["Hf", 0.4243, 0.6062, 0.7599], ["O", 0.3755, 0.7567, 0.7848], ["Hf", 0.0245, 0.8417, 0.933], ["O", 0.5057, 0.9923, 0.6698], ["Hf", 0.9156, 0.6142, 0.7654], ["O", 0.9823, 0.9692, 0.9586], ["O", 0.0162, 0.193, 0.906], ["Hf", 0.4831, 0.1243, 0.6976], ["O", 0.2504, 0.4577, 0.796], ["O", 0.4877, 0.9976, 0.9586], ["O", 0.6911, 0.9554, 0.7842], ["O", 0.6406, 0.8116, 0.6728], ["Hf", 0.1068, 0.0962, 0.8811], ["Hf", 0.2625, 0.82, 0.754], ["O", 0.6372, 0.2893, 0.6722], ["O", 0.7089, 0.4823, 0.8772], ["Y", 0.1121, 0.2219, 0.7711], ["Y", 0.7657, 0.7949, 0.7074], ["O", 0.7646, 0.8051, 0.8455], ["O", 0.0092, 0.5194, 0.673], ["O", 0.634, 0.9575, 0.8393], ["O", 0.3476, 0.1783, 0.9613], ["O", 0.4411, 0.0312, 0.8397], ["O", 0.143, 0.4704, 0.9033], ["O", 0.173, 0.8251, 0.6712], ["O", 0.924, 0.8998, 0.8982], ["O", 0.5075, 0.4716, 0.7705], ["Y", 0.773, 0.4271, 0.8314], ["Y", 0.7594, 0.7906, 0.7935], ["O", 0.5036, 0.5304, 0.9597], ["O", 0.569, 0.7346, 0.733], ["O", 0.0785, 0.9388, 0.8495], ["O", 0.301, 0.4357, 0.7323], ["Y", 0.1656, 0.487, 0.7038], ["Hf", 0.4254, 0.4315, 0.812], ["O", 0.6576, 0.8584, 0.959], ["O", 0.1023, 0.6589, 0.7854], ["O", 0.9521, 0.9699, 0.6749]]}, "structure_after_r2scan": {"lattice_angstrom": [[9.567, 5.524, 0.0], [-9.567, 5.524, 0.0], [0.0, 0.0, 44.423]], "sites_fractional": [["Ga", 0.0019, 0.502, 0.6303], ["Ga", 0.1696, 0.8332, 0.6304], ["Ga", 0.9913, 0.9913, 0.6332], ["Ga", 0.1648, 0.3291, 0.6322], ["Ga", 0.3279, 0.6592, 0.6305], ["Ga", 0.3303, 0.1617, 0.6319], ["Ga", 0.4935, 0.493, 0.6345], ["Ga", 0.6616, 0.8292, 0.632], ["Ga", 0.5, 0.9967, 0.6288], ["Ga", 0.6577, 0.3253, 0.631], ["Ga", 0.83, 0.6649, 0.633], ["Ga", 0.8321, 0.1653, 0.6303], ["N", 0.1656, 0.6655, 0.6158], ["N", 0.3332, 0.9995, 0.6162], ["N", 0.1607, 0.1595, 0.6187], ["N", 0.3302, 0.4934, 0.6172], ["N", 0.4955, 0.8268, 0.6164], ["N", 0.4949, 0.3297, 0.6172], ["N", 0.6623, 0.6604, 0.6188], ["N", 0.829, 0.9961, 0.6172], ["N", 0.6668, 0.1649, 0.6159], ["N", 0.8291, 0.4966, 0.6187], ["N", 0.9973, 0.8296, 0.6178], ["N", 0.0016, 0.3345, 0.6171], ["Ga", 0.167, 0.6668, 0.5725], ["Ga", 0.3332, 0.0004, 0.5727], ["Ga", 0.1657, 0.1655, 0.5739], ["Ga", 0.3333, 0.4988, 0.5735], ["Ga", 0.4996, 0.8322, 0.5729], ["Ga", 0.4991, 0.3334, 0.5735], ["Ga", 0.6657, 0.6652, 0.5742], ["Ga", 0.8328, 0.9992, 0.5734], ["Ga", 0.6671, 0.1668, 0.5725], ["Ga", 0.8326, 0.4999, 0.5737], ["Ga", 0.9994, 0.8331, 0.5736], ["Ga", 0.001, 0.3339, 0.5731], ["N", 0.0, 0.5, 0.5587], ["N", 0.1667, 0.8333, 0.5587], ["N", 0.0, 0.0, 0.5587], ["N", 0.1667, 0.3333, 0.5587], ["N", 0.3333, 0.6667, 0.5587], ["N", 0.3333, 0.1667, 0.5587], ["N", 0.5, 0.5, 0.5587], ["N", 0.6667, 0.8333, 0.5587], ["N", 0.5, 0.0, 0.5587], ["N", 0.6667, 0.3333, 0.5587], ["N", 0.8333, 0.6667, 0.5587], ["N", 0.8333, 0.1667, 0.5587], ["Ga", 0.0, 0.5, 0.5147], ["Ga", 0.1667, 0.8333, 0.5147], ["Ga", 0.0, 0.0, 0.5147], ["Ga", 0.1667, 0.3333, 0.5147], ["Ga", 0.3333, 0.6667, 0.5147], ["Ga", 0.3333, 0.1667, 0.5147], ["Ga", 0.5, 0.5, 0.5147], ["Ga", 0.6667, 0.8333, 0.5147], ["Ga", 0.5, 0.0, 0.5147], ["Ga", 0.6667, 0.3333, 0.5147], ["Ga", 0.8333, 0.6667, 0.5147], ["Ga", 0.8333, 0.1667, 0.5147], ["N", 0.1667, 0.6667, 0.5003], ["N", 0.3333, 1.0, 0.5003], ["N", 0.1667, 0.1667, 0.5003], ["N", 0.3333, 0.5, 0.5003], ["N", 0.5, 0.8333, 0.5003], ["N", 0.5, 0.3333, 0.5003], ["N", 0.6667, 0.6667, 0.5003], ["N", 0.8333, 1.0, 0.5003], ["N", 0.6667, 0.1667, 0.5003], ["N", 0.8333, 0.5, 0.5003], ["N", 0.0, 0.8333, 0.5003], ["N", 1.0, 0.3333, 0.5003], ["Ga", 0.1667, 0.6667, 0.4562], ["Ga", 0.3333, 1.0, 0.4562], ["Ga", 0.1667, 0.1667, 0.4562], ["Ga", 0.3333, 0.5, 0.4562], ["Ga", 0.5, 0.8333, 0.4562], ["Ga", 0.5, 0.3333, 0.4562], ["Ga", 0.6667, 0.6667, 0.4562], ["Ga", 0.8333, 1.0, 0.4562], ["Ga", 0.6667, 0.1667, 0.4562], ["Ga", 0.8333, 0.5, 0.4562], ["Ga", 0.0, 0.8333, 0.4562], ["Ga", 1.0, 0.3333, 0.4562], ["N", 0.0, 0.5, 0.4418], ["N", 0.1667, 0.8333, 0.4418], ["N", 0.0, 0.0, 0.4418], ["N", 0.1667, 0.3333, 0.4418], ["N", 0.3333, 0.6667, 0.4418], ["N", 0.3333, 0.1667, 0.4418], ["N", 0.5, 0.5, 0.4418], ["N", 0.6667, 0.8333, 0.4418], ["N", 0.5, 0.0, 0.4418], ["N", 0.6667, 0.3333, 0.4418], ["N", 0.8333, 0.6667, 0.4418], ["N", 0.8333, 0.1667, 0.4418], ["Ga", 0.0, 0.5, 0.3977], ["Ga", 0.1667, 0.8333, 0.3977], ["Ga", 0.0, 0.0, 0.3977], ["Ga", 0.1667, 0.3333, 0.3977], ["Ga", 0.3333, 0.6667, 0.3977], ["Ga", 0.3333, 0.1667, 0.3977], ["Ga", 0.5, 0.5, 0.3977], ["Ga", 0.6667, 0.8333, 0.3977], ["Ga", 0.5, 0.0, 0.3977], ["Ga", 0.6667, 0.3333, 0.3977], ["Ga", 0.8333, 0.6667, 0.3977], ["Ga", 0.8333, 0.1667, 0.3977], ["N", 0.1667, 0.6667, 0.3833], ["N", 0.3333, 1.0, 0.3833], ["N", 0.1667, 0.1667, 0.3833], ["N", 0.3333, 0.5, 0.3833], ["N", 0.5, 0.8333, 0.3833], ["N", 0.5, 0.3333, 0.3833], ["N", 0.6667, 0.6667, 0.3833], ["N", 0.8333, 1.0, 0.3833], ["N", 0.6667, 0.1667, 0.3833], ["N", 0.8333, 0.5, 0.3833], ["N", 0.0, 0.8333, 0.3833], ["N", 1.0, 0.3333, 0.3833], ["H", 0.3333, 1.0, 0.3604], ["H", 0.1667, 0.1667, 0.3604], ["H", 0.3333, 0.5, 0.3604], ["H", 0.5, 0.8333, 0.3604], ["H", 0.6667, 0.6667, 0.3604], ["H", 0.6667, 0.1667, 0.3604], ["H", 0.8333, 0.5, 0.3604], ["H", 0.0, 0.8333, 0.3604], ["H", 1.0, 0.3333, 0.3604], ["Ga", 0.9984, 0.504, 1.0], ["Ga", 0.1742, 0.8406, 0.9992], ["Ga", 0.0007, 0.999, 0.0001], ["Ga", 0.1719, 0.3385, 0.002], ["Ga", 0.3344, 0.6682, 0.0], ["Ga", 0.337, 0.1728, 0.0015], ["Ga", 0.5048, 0.5049, 0.9999], ["Ga", 0.6666, 0.8353, 0.0002], ["Ga", 0.502, 0.0046, 0.0007], ["Ga", 0.6659, 0.336, 0.9981], ["Ga", 0.8384, 0.6693, 0.9977], ["Ga", 0.835, 0.1674, 0.0014], ["N", 0.1678, 0.6699, 0.0133], ["N", 0.3366, 0.0042, 0.0153], ["N", 0.1656, 0.168, 0.0142], ["N", 0.3372, 0.5046, 0.0153], ["N", 0.5001, 0.8358, 0.0146], ["N", 0.5036, 0.3394, 0.015], ["N", 0.674, 0.6722, 0.0135], ["N", 0.835, 0.0005, 0.0147], ["N", 0.6693, 0.1701, 0.014], ["N", 0.8333, 0.5029, 0.0141], ["N", 0.0043, 0.8342, 0.014], ["N", 0.0025, 0.3379, 0.0145], ["Ga", 0.1668, 0.6673, 0.0579], ["Ga", 0.3335, 0.0001, 0.0587], ["Ga", 0.1663, 0.1664, 0.0584], ["Ga", 0.3344, 0.501, 0.0587], ["Ga", 0.5, 0.8337, 0.0584], ["Ga", 0.5012, 0.3346, 0.0584], ["Ga", 0.6684, 0.6674, 0.0578], ["Ga", 0.8335, 0.9997, 0.0585], ["Ga", 0.6667, 0.1676, 0.0581], ["Ga", 0.8328, 0.5005, 0.0578], ["Ga", 0.0002, 0.8327, 0.0579], ["Ga", 0.0004, 0.3343, 0.0585], ["N", 0.0, 0.5, 0.0729], ["N", 0.1667, 0.8333, 0.0729], ["N", 0.0, 0.0, 0.0729], ["N", 0.1667, 0.3333, 0.0729], ["N", 0.3333, 0.6667, 0.0729], ["N", 0.3333, 0.1667, 0.0729], ["N", 0.5, 0.5, 0.0729], ["N", 0.6667, 0.8333, 0.0729], ["N", 0.5, 0.0, 0.0729], ["N", 0.6667, 0.3333, 0.0729], ["N", 0.8333, 0.6667, 0.0729], ["N", 0.8333, 0.1667, 0.0729], ["Ga", 0.0, 0.5, 0.1169], ["Ga", 0.1667, 0.8333, 0.1169], ["Ga", 0.0, 0.0, 0.1169], ["Ga", 0.1667, 0.3333, 0.1169], ["Ga", 0.3333, 0.6667, 0.1169], ["Ga", 0.3333, 0.1667, 0.1169], ["Ga", 0.5, 0.5, 0.1169], ["Ga", 0.6667, 0.8333, 0.1169], ["Ga", 0.5, 0.0, 0.1169], ["Ga", 0.6667, 0.3333, 0.1169], ["Ga", 0.8333, 0.6667, 0.1169], ["Ga", 0.8333, 0.1667, 0.1169], ["N", 0.1667, 0.6667, 0.1313], ["N", 0.3333, 1.0, 0.1313], ["N", 0.1667, 0.1667, 0.1313], ["N", 0.3333, 0.5, 0.1313], ["N", 0.5, 0.8333, 0.1313], ["N", 0.5, 0.3333, 0.1313], ["N", 0.6667, 0.6667, 0.1313], ["N", 0.8333, 1.0, 0.1313], ["N", 0.6667, 0.1667, 0.1313], ["N", 0.8333, 0.5, 0.1313], ["N", 0.0, 0.8333, 0.1313], ["N", 1.0, 0.3333, 0.1313], ["Ga", 0.1667, 0.6667, 0.1754], ["Ga", 0.3333, 1.0, 0.1754], ["Ga", 0.1667, 0.1667, 0.1754], ["Ga", 0.3333, 0.5, 0.1754], ["Ga", 0.5, 0.8333, 0.1754], ["Ga", 0.5, 0.3333, 0.1754], ["Ga", 0.6667, 0.6667, 0.1754], ["Ga", 0.8333, 1.0, 0.1754], ["Ga", 0.6667, 0.1667, 0.1754], ["Ga", 0.8333, 0.5, 0.1754], ["Ga", 0.0, 0.8333, 0.1754], ["Ga", 1.0, 0.3333, 0.1754], ["N", 0.0, 0.5, 0.1898], ["N", 0.1667, 0.8333, 0.1898], ["N", 0.0, 0.0, 0.1898], ["N", 0.1667, 0.3333, 0.1898], ["N", 0.3333, 0.6667, 0.1898], ["N", 0.3333, 0.1667, 0.1898], ["N", 0.5, 0.5, 0.1898], ["N", 0.6667, 0.8333, 0.1898], ["N", 0.5, 0.0, 0.1898], ["N", 0.6667, 0.3333, 0.1898], ["N", 0.8333, 0.6667, 0.1898], ["N", 0.8333, 0.1667, 0.1898], ["Ga", 0.0, 0.5, 0.2339], ["Ga", 0.1667, 0.8333, 0.2339], ["Ga", 0.0, 0.0, 0.2339], ["Ga", 0.1667, 0.3333, 0.2339], ["Ga", 0.3333, 0.6667, 0.2339], ["Ga", 0.3333, 0.1667, 0.2339], ["Ga", 0.5, 0.5, 0.2339], ["Ga", 0.6667, 0.8333, 0.2339], ["Ga", 0.5, 0.0, 0.2339], ["Ga", 0.6667, 0.3333, 0.2339], ["Ga", 0.8333, 0.6667, 0.2339], ["Ga", 0.8333, 0.1667, 0.2339], ["N", 0.1667, 0.6667, 0.2483], ["N", 0.3333, 1.0, 0.2483], ["N", 0.1667, 0.1667, 0.2483], ["N", 0.3333, 0.5, 0.2483], ["N", 0.5, 0.8333, 0.2483], ["N", 0.5, 0.3333, 0.2483], ["N", 0.6667, 0.6667, 0.2483], ["N", 0.8333, 1.0, 0.2483], ["N", 0.6667, 0.1667, 0.2483], ["N", 0.8333, 0.5, 0.2483], ["N", 0.0, 0.8333, 0.2483], ["N", 1.0, 0.3333, 0.2483], ["H", 0.3333, 1.0, 0.2712], ["H", 0.1667, 0.1667, 0.2712], ["H", 0.3333, 0.5, 0.2712], ["H", 0.5, 0.8333, 0.2712], ["H", 0.6667, 0.6667, 0.2712], ["H", 0.6667, 0.1667, 0.2712], ["H", 0.8333, 0.5, 0.2712], ["H", 0.0, 0.8333, 0.2712], ["H", 1.0, 0.3333, 0.2712], ["O", 0.088, 0.794, 0.7354], ["O", 0.3429, 0.6735, 0.958], ["O", 0.4421, 0.2502, 0.7269], ["Y", 0.8229, 0.3443, 0.6972], ["O", 0.3381, 0.977, 0.7852], ["O", 0.4248, 0.6719, 0.9036], ["O", 0.8234, 0.7242, 0.7538], ["O", 0.1911, 0.8676, 0.9571], ["O", 0.3113, 0.639, 0.6715], ["O", 0.298, 0.2335, 0.7937], ["Y", 0.8341, 0.9946, 0.9301], ["Hf", 0.7718, 0.135, 0.7548], ["O", 0.6613, 0.1978, 0.7279], ["O", 0.5319, 0.6617, 0.8049], ["Y", 0.2743, 0.062, 0.8232], ["O", 0.062, 0.5057, 0.846], ["Hf", 0.4877, 0.3539, 0.8766], ["Hf", 0.9756, 0.1382, 0.6985], ["O", 0.3347, 0.1542, 0.674], ["O", 0.3355, 0.7254, 0.8457], ["O", 0.8457, 0.6798, 0.6764], ["O", 0.4602, 0.457, 0.6748], ["Hf", 0.9903, 0.3283, 0.8722], ["O", 0.6486, 0.9421, 0.9016], ["Y", 0.4656, 0.8112, 0.6973], ["Y", 0.2171, 0.6865, 0.8885], ["O", 0.4666, 0.5093, 0.8546], ["O", 0.961, 0.289, 0.7269], ["O", 0.5094, 0.1994, 0.8992], ["Hf", 0.352, 0.5014, 0.9335], ["O", 0.8643, 0.1688, 0.9601], ["O", 0.9249, 0.5326, 0.7268], ["Hf", 0.8453, 0.0923, 0.8202], ["O", 0.0125, 0.1796, 0.849], ["O", 0.9199, 0.235, 0.7869], ["Y", 0.5463, 0.2859, 0.7699], ["O", 0.379, 0.8983, 0.9051], ["O", 0.012, 0.7033, 0.8963], ["Hf", 0.9082, 0.7574, 0.861], ["O", 0.2893, 0.6702, 0.7327], ["Hf", 0.0065, 0.3409, 0.9392], ["O", 0.8044, 0.2432, 0.8474], ["Y", 0.5979, 0.0822, 0.876], ["O", 0.8842, 0.6609, 0.8199], ["Y", 0.8002, 0.4773, 0.9264], ["O", 0.1919, 0.0217, 0.9105], ["Hf", 0.3287, 0.3085, 0.7019], ["O", 0.3837, 0.3744, 0.9084], ["O", 0.6274, 0.1446, 0.786], ["Y", 0.547, 0.7365, 0.859], ["O", 0.157, 0.3109, 0.6753], ["O", 0.1353, 0.1629, 0.7254], ["Hf", 0.4926, 0.8414, 0.9344], ["O", 0.8684, 0.6738, 0.9553], ["O", 0.9549, 0.0175, 0.7978], ["Hf", 0.2103, 0.6043, 0.8133], ["O", 0.9827, 0.4887, 0.9578], ["O", 0.6678, 0.343, 0.9578], ["O", 0.8581, 0.1925, 0.6711], ["O", 0.5458, 0.3436, 0.8247], ["Hf", 0.0168, 0.6978, 0.6949], ["Hf", 0.3734, 0.0669, 0.9323], ["Hf", 0.509, 0.9598, 0.8052], ["O", 0.291, 0.2066, 0.8594], ["O", 0.7688, 0.437, 0.7808], ["O", 0.8644, 0.3265, 0.9053], ["O", 0.8166, 0.0107, 0.7269], ["O", 0.4082, 0.9522, 0.725], ["O", 0.1822, 0.3679, 0.9599], ["Hf", 0.4268, 0.6102, 0.7599], ["O", 0.3796, 0.7608, 0.7847], ["Hf", 0.0269, 0.8402, 0.9332], ["O", 0.5042, 0.9951, 0.6698], ["Hf", 0.9186, 0.6199, 0.766], ["O", 0.9815, 0.966, 0.9588], ["O", 0.0132, 0.1891, 0.9059], ["Hf", 0.4831, 0.1279, 0.6978], ["O", 0.2534, 0.4619, 0.7961], ["O", 0.4889, 0.9995, 0.9585], ["O", 0.696, 0.9623, 0.7839], ["O", 0.6414, 0.8147, 0.6729], ["Hf", 0.1047, 0.0917, 0.8809], ["Hf", 0.2655, 0.8241, 0.7543], ["O", 0.6362, 0.2924, 0.6722], ["O", 0.7146, 0.4903, 0.8766], ["Y", 0.1176, 0.2251, 0.771], ["Y", 0.7665, 0.7985, 0.7077], ["O", 0.7646, 0.7994, 0.8459], ["O", 0.0095, 0.5231, 0.673], ["O", 0.6408, 0.9622, 0.839], ["O", 0.3473, 0.1767, 0.9613], ["O", 0.4476, 0.0366, 0.8397], ["O", 0.1456, 0.4685, 0.9039], ["O", 0.1746, 0.8253, 0.6713], ["O", 0.9234, 0.8955, 0.8983], ["O", 0.5111, 0.4773, 0.7704], ["Y", 0.7746, 0.4281, 0.8308], ["Y", 0.7632, 0.7952, 0.794], ["O", 0.501, 0.5321, 0.9598], ["O", 0.57, 0.7377, 0.7327], ["O", 0.0792, 0.9361, 0.8498], ["O", 0.3003, 0.4371, 0.7326], ["Y", 0.1661, 0.491, 0.7042], ["Hf", 0.4287, 0.4376, 0.812], ["O", 0.6559, 0.8571, 0.959], ["O", 0.1059, 0.6622, 0.7856], ["O", 0.9536, 0.9746, 0.6748]]}, "definitions": "The barrier for holes is the channel's valence edge less the insulator's, and that for electrons is the insulator's conduction edge less the channel's. By our own rule, the glass's valence edge passes over one filled level for every 20 anions, which in oxides usually puts it 0.2 to 0.7 eV under the highest, and with nitrogen can put it further. Its conduction edge passes over up to as many empty levels that are spread over fewer than ten atoms.", "run_times": ["r²SCAN and HSE06 on the channel's crystal (4 atoms): 11 s on 16 vCPUs (Intel Xeon).", "melt, quench and vibrations of the glass with PET-MAD, 6 runs (98 atoms): 840 to 2,574 s each on 4 vCPUs (AMD EPYC, Intel Xeon).", "r²SCAN relaxation of the glass in the DFT code, 6 runs (98 atoms): 110 to 1,325 s each on 16 vCPUs (AMD EPYC, Intel Xeon).", "levels of the glass in the DFT code, once with HSE06 and twice with dielectric-dependent PBE0, 6 runs (98 atoms): 412 to 1,794 s each on 16 vCPUs (AMD EPYC, Intel Xeon).", "melt and quench of the insulator on the channel with PET-MAD, 10 runs (275 atoms): 1,444 to 4,737 s each on 16 vCPUs (AMD EPYC).", "r²SCAN relaxation of the stack in the DFT code, 10 runs (365 atoms): 438 to 1,143 s each on 16 vCPUs (AMD EPYC, Intel Xeon)."]}